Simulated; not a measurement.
{"formula": "BiMnO3", "space_group": "P2_1/c", "property": "relaxed structure and formation energy", "method": {"name": "r²SCAN+U (U = 1.7 eV on Mn)", "program": "dft", "known_error": "On oxides and halides with a U in our tests, it missed measured formation enthalpies by 0.03 eV per atom and volumes by 1% on average. Its competing phases and elements may have used any of our builds. Put on one zero, their energies agreed within 0.13 meV per atom in nine of ten, but about one magnetic run in fifty ended in another state."}, "notes": ["A learned potential took the relaxation's first steps, and DFT finished it. No distortion of lower symmetry was looked for, except any that an order of spins or orbitals brings, so the crystal may be unstable against one.", "The values with spin–orbit coupling rest on a further run, with no atom moved and the spins started along c. All the others leave it out. In our tests on four compounds of Pb, formation energies lay 0.12 eV per atom below measured enthalpies on average without the coupling, and 0.03 below with it.", "The hull is built from a list of measured and predicted phases of these elements, in the same method. Most of those were relaxed by a learned potential and then loosely by DFT, which in a few left the potential's cell as it was.", "The energies of the metals with a U, and of O₂, F₂ and Cl₂, each have a shift that is fitted to measured formation enthalpies.", "A label such as Bi1 counts that element's sites, in the structure's order.", "The formation energy is relative to rhombohedral Bi, Mn's fitted energy and O₂'s fitted energy.", "In our tests on oxides, the gap in r²SCAN with a U missed measured ones by 0.5 eV on average, and was about as often too wide as too narrow.", "r²SCAN+U can choose the wrong magnetic order, or give one to a crystal that really has none."], "caution": "Some of these results are doubtful; see the notes after them.", "values": {"formation_energy_eV_per_atom": -1.684, "energy_above_hull_meV_per_atom": 22, "band_gap_eV": 0.36, "gap_is_direct": false, "least_direct_gap_eV": 0.38, "density_g_per_cm3": 8.39, "volume_Å3_per_atom": 12.34, "magnetic_order": "ferromagnetic", "kind_of_order_is_decided_in_this_method": true, "net_moment_μB_per_formula_unit": 4.0, "formation_energy_with_spin_orbit_eV_per_atom": -1.591, "band_gap_with_spin_orbit_eV": 0.35, "dimensions_of_bonding": 3, "is_polar": false, "nearest_neighbours_Å": {"Mn–O": 1.91, "Bi–O": 2.22}, "neighbours": {"Bi1": "6 O (5 at 2.22 to 2.58 and 1 at 2.90 Å) [1 more O at 3.08 Å]", "Bi2": "7 O at 2.23 to 2.76 Å [3 more O at 3.23 to 3.31 Å]", "Mn1, Mn2 and Mn3": "6 O at 1.91 to 2.22 Å [MnO₆ octahedron, uneven bonds, angles 80 to 103°]", "O1": "2 Mn at 1.91 and 2.15 Å and 2 Bi at 2.28 and 2.58 Å", "O2": "2 Mn at 1.97 and 2.22 Å and 3 Bi (1 at 2.22, 1 at 2.76 and 1 at 2.90 Å)", "O3 and O6": "2 Mn at 1.96 to 2.01 Å (147 to 150° apart) and 2 Bi at 2.23 to 2.50 Å", "O4 and O5": "2 Mn (1 at 1.91 to 1.93 and 1 at 2.19 to 2.22 Å) and 2 Bi at 2.28 to 2.46 Å"}, "shortest_distances_of_other_pairs_Å": {"Bi–Mn": 3.09, "Bi–Bi": 3.77, "Mn–Mn": 3.8}, "lowest_mixture_of_other_formulas": [{"formula": "Bi2O3", "space_group": "P2_1/c", "share_of_atoms": 0.4, "formation_energy_eV_per_atom": -1.373, "structure_is_from": "the Materials Project"}, {"formula": "BiMn2O5", "space_group": "Pbam", "share_of_atoms": 0.32, "formation_energy_eV_per_atom": -1.814, "structure_is_from": "the Materials Project"}, {"formula": "Mn3O4", "space_group": "I4_1/amd", "share_of_atoms": 0.28, "formation_energy_eV_per_atom": -2.061}], "energy_above_that_mixture_meV_per_atom": 22}, "measured": ["Measured on BiMnO3 (monoclinic distorted perovskite, C2/c): band gap 0.9 eV (powder, soft X-ray emission and absorption).", "Measured on BiMnO3 (perovskite): density 8.43 g/cm³ (from unit-cell volume).", "Measured on BiMnO3 (monoclinic distorted perovskite, C2/c): saturation moment per atom 0.784 μB (magnetization).", "Measured on BiMnO3 (phase not stated): saturation moment per atom 0.72 μB (polycrystal, bulk).", "Measured on BiMnO3 (phase not stated): saturation moment per atom 0.72 μB (bulk, low temperature, per perovskite unit cell)."], "structure": {"cell": {"a": 9.684, "b": 5.521, "c": 9.898, "beta": 111.13}, "sites": [["Bi", "4e", 0.1133, 0.0328, 0.3755], ["Bi", "4e", 0.3775, 0.0247, 0.1412], ["Mn", "2a", 0, 0, 0], ["Mn", "2d", 0.5, 0, 0.5], ["Mn", "4e", 0.253, 0.0218, 0.7416], ["O", "4e", 0.1016, 0.6706, 0.106], ["O", "4e", 0.1315, 0.0663, 0.8915], ["O", "4e", 0.1426, 0.1766, 0.1617], ["O", "4e", 0.3369, 0.0584, 0.5608], ["O", "4e", 0.39, 0.7367, 0.3289], ["O", "4e", 0.4173, 0.2452, 0.3404]], "relaxed_in": "r²SCAN+U (U = 1.7 eV on Mn)", "before_relaxation": {"source": "a calculated one from the Materials Project", "space_group": "P2_1/c", "cell": {"a": 9.817, "b": 5.578, "c": 10.022, "beta": 111.39}, "sites": [["Bi", "4e", 0.1126, 0.031, 0.3758], ["Bi", "4e", 0.3772, 0.0215, 0.1414], ["Mn", "2a", 0, 0, 0], ["Mn", "2d", 0.5, 0, 0.5], ["Mn", "4e", 0.2533, 0.024, 0.7418], ["O", "4e", 0.1014, 0.669, 0.1038], ["O", "4e", 0.1317, 0.0639, 0.8915], ["O", "4e", 0.1445, 0.173, 0.1642], ["O", "4e", 0.3354, 0.061, 0.5582], ["O", "4e", 0.3904, 0.7366, 0.3275], ["O", "4e", 0.4206, 0.2469, 0.341]]}}, "notes_on_the_results": {"notes": ["Through its 6 O, Bi1 shares edges with 2 Bi and 5 Mn, and corners with 4 Bi (Bi–O–Bi 96 to 164°) and 2 Mn. Through its 7 O, Bi2 shares a face with 1 Mn, edges with 3 Bi and 4 Mn, and corners with 2 Bi and 3 Mn. Through its 6 O, Mn1 shares edges with 6 Bi, and corners with 2 Bi and 6 Mn (Mn–O–Mn 150 to 161°). Through its 6 O, Mn2 shares edges with 4 Bi, and corners with 4 Bi and 6 Mn (Mn–O–Mn 145 to 154°). Through its 6 O, Mn3 shares a face with 1 Bi, edges with 4 Bi, and corners with 2 Bi and 6 Mn (Mn–O–Mn 145 to 161°).", "Another structure of this formula, one from the Materials Project in space group C2/c, lies 1 meV per atom below the crystal, which counts as a tie, and has nearly the same volume.", "The relaxed crystal is itself among the listed phases, one from the Materials Project, and the Materials Project or the COD lists a sample in its space group.", "Occupations of the d shells' natural orbitals, out of 1 for each spin, with U = 1.7 eV on Mn: Mn1, majority 1.00, 0.99 × 2, 0.92, 0.55 and minority 0.22, 0.15, 0.08, 0.07, 0.06; Mn2, majority 1.00 × 2, 0.99, 0.95, 0.52 and minority 0.23, 0.14, 0.08, 0.07, 0.05; Mn3, majority 1.00, 0.99 × 2, 0.95, 0.54 and minority 0.22, 0.14, 0.09, 0.07, 0.06.", "The electrons with a U may settle in several states, and this is the lowest that a search found in this cell.", "The band gap is indirect, from a point near k = (0, 0.29, 0) to a point near k = (0.12, 0.37, −0.01). At their nearest, the two edges' k-points lie 0.12 Å⁻¹ apart. Both edges of the gap belong to the majority spin. The least direct gap within one spin lies at a point near k = (0.07, 0.36, 0.03). Here k is in the reciprocal axes of the conventional cell.", "Spin–orbit coupling changes the gap by at most a third, and on average narrows the direct gaps by under a third of the least one, so the bands are taken not to be inverted by it. Its band edges weren't searched for again with spin–orbit coupling, so its gap with that may be too wide."]}, "run_times": {"relaxation_and_ground_state": ["The learned potential PET-OMat, first guess at the structure, which DFT may not use (40 atoms): 7 s on 4 vCPUs (Intel Xeon).", "r²SCAN+U single point, 21 runs (spin-polarised): from 10 s (40 atoms, 12 k-points, light settings) to 4.4 min (160 atoms, 24 k-points) on 16 vCPUs (AMD EPYC), summing to 16 min.", "r²SCAN+U search for the lowest filling of the orbitals, 2 runs (40 atoms, 9 k-points, spin-polarised, light settings): 41 to 76 s each on 4 vCPUs (AMD EPYC).", "r²SCAN+U relaxation, 6 runs (spin-polarised): from 62 s (40 atoms, 16 k-points, 9 steps) to 5.0 min (160 atoms, 12 k-points, 7 steps) on 16 vCPUs (AMD EPYC), summing to 13 min.", "r²SCAN+U single point with band energies, 4 runs (40 atoms, spin-polarised): from 35 s (32 k-points, bands at 18 k-points) to 1.7 min (96 k-points, bands at 110 k-points) on 16 vCPUs (AMD EPYC), summing to 5.0 min.", "r²SCAN+U+SOC single point with band energies (40 atoms, 32 k-points, bands at 18 k-points): 2.3 min on 16 vCPUs (AMD EPYC).", "Together these used 9.9 vCPU-hours."]}}